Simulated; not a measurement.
{"material": "bilayer SnF₄", "family": "bilayers of layered halides, oxides and other crystals", "design": {"layer": "SnF4"}, "joint": "bilayer SnF₄", "method": "Two layers in vacuum, at 0 K, with their atoms and lattice relaxed in r²SCAN+rVV10 (PAW, 500 eV, and 700 eV for the lattice). They are also pressed up to 1.2 Å closer and relaxed again, and the lower minimum is kept. Stiffnesses are those between the layers' centres of mass, with each plane of atoms free to move as a whole, and that for shear is the mean of two directions. The parted layers keep the joint's lattice. Where a crystal has two unlike gaps that alternate, only one is calculated. Band gaps are found on a k-mesh, where any spin–orbit shift is r²SCAN's, and any shift to HSE06 is interpolated from a mesh that may be coarser. Energies and forces have no spin–orbit coupling or dipole correction. No other stacking, magnetic order or charge-density wave is sought.", "check_against_measurements": {"summary": "The gap was compared with those of 43 bulk crystals (Crystallography Open Database), 36 of them with halogens outermost. On the 40 that gave a value it was 0.02 Å too wide on average, and 0.11 Å off in a change between two of them, against 1.0 Å for predicting none. Only three had gaps under 2 Å, which came out about 0.16 Å too narrow, and without them the error is 0.09 Å against 0.46. All but one had at most 8 atoms in a layer's cell, as only half of the list does. The comparison leaves out hydroxides, which are unchecked, and five layers with pnictogens outermost that had been compared earlier, one of which was 1.1 Å wider than its bulk crystal. The stiffnesses were compared with 13 crystals' each, nearly all from a bulk crystal's elastic constants or vibrations, which needn't be a bilayer's. A change in the shear stiffness was off by a factor of 2.3, against 2.7 for predicting none, and one in the normal stiffness by a factor of 2.6, which is no better than predicting none. Without that same pnictogen the factors are 1.5 and 1.9. The work of separation is unchecked.", "properties": {"gap between the layers": {"bar": "met", "least_change_taken_as_resolved": "0.35 Å"}}, "failed": {"normal stiffness": "an error in a change of 0.96 in the logarithm, against a bar of 0.25 and 0.88 for predicting no change"}}, "start": "The layers began as they lie in a measured crystal, of space group 139 (the Crystallography Open Database's entry 1528582; Naturwissenschaften 49, 254, 1962). Their gap began at 0.21 Å. Once relaxed, they were pressed 1.2 Å closer and relaxed again, which led to the same energy, within 0.002 J/m².", "spins": "The calculation has no spin polarisation.", "k_mesh": [13, 13], "values": {"normal_stiffness_GPa_per_nm": 149.9, "breathing_mode_per_cm": 65.9, "breathing_mode_share_of_rigid_motion": 1.0, "shear_stiffness_GPa_per_nm": 59.6, "shear_modes_per_cm": [40.7, 40.7], "gap_between_outermost_nuclei_angstrom": 0.051, "nearest_atoms": "F–F", "nearest_distance_angstrom": 2.83, "work_of_separation_J_per_m2": 0.519, "rigid_pull_angstrom_and_J_per_m2": [[-0.361, 0.143], [-0.181, 0.0301], [-0.001, 0.0], [0.179, 0.0203], [0.359, 0.0668], [0.539, 0.1234], [0.719, 0.1805], [0.899, 0.2333], [1.079, 0.2799]], "one_layer_as_it_lies_in_the_joint": {"method": "HSE06 plus r²SCAN's spin–orbit shift", "band_gap_eV": 6.51}, "bilayer": {"method": "HSE06 plus r²SCAN's spin–orbit shift", "band_gap_eV": 6.2}}, "structure_before_relaxing": {"lattice_angstrom": [[4.05, 0.0, 0.0], [0.0, 4.05, 0.0], [0.0, 0.0, 22.68]], "symbols": ["Sn", "F", "F", "F", "F", "Sn", "F", "F", "F", "F"], "positions_angstrom": [[0.0, 0.0, 9.358], [0.0, 0.0, 7.478], [2.025, 0.0, 9.358], [0.0, 2.025, 9.358], [0.0, 0.0, 11.237], [2.025, 2.025, 13.322], [2.025, 2.025, 11.443], [0.0, 2.025, 13.322], [2.025, 0.0, 13.322], [2.025, 2.025, 15.202]], "layer": [0, 0, 0, 0, 0, 1, 1, 1, 1, 1]}, "structure": {"lattice_angstrom": [[4.0764, 0.0, 0.0], [0.0, 4.0764, 0.0], [0.0, 0.0, 21.6]], "symbols": ["Sn", "F", "F", "F", "F", "Sn", "F", "F", "F", "F"], "positions_angstrom": [[0.0, 0.0, 8.886], [0.0, 0.0, 7.016], [2.038, 0.0, 8.866], [0.0, 2.038, 8.866], [0.0, 0.0, 10.775], [2.038, 2.038, 12.715], [2.038, 2.038, 10.826], [0.0, 2.038, 12.735], [2.038, 0.0, 12.735], [2.038, 2.038, 14.585]], "layer": [0, 0, 0, 0, 0, 1, 1, 1, 1, 1]}, "run_times": ["r²SCAN+rVV10 relaxation of the lattice in the DFT code, 2 runs (10 atoms): 31 to 242 s each on 16 vCPUs (AMD EPYC, Intel Xeon).", "r²SCAN+rVV10 relaxation (10 atoms): 6 s on 16 vCPUs (AMD EPYC).", "r²SCAN+rVV10 relaxation, 2 runs (5 atoms): 46 s each on 4 vCPUs (AMD EPYC).", "r²SCAN+rVV10 single points, 6 runs (10 atoms): 48 to 169 s each on 16 vCPUs (AMD EPYC, Intel Xeon).", "r²SCAN+rVV10 band edges, 4 runs (5 to 10 atoms): 3 to 7 s each on 16 vCPUs (AMD EPYC, Intel Xeon).", "r²SCAN spin–orbit band edges, 2 runs (5 to 10 atoms): 11 to 32 s each on 16 vCPUs (AMD EPYC).", "HSE06 band edges, 2 runs (5 to 10 atoms): 25 to 26 s each on 16 vCPUs (AMD EPYC)."]}